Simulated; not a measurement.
{"material": "monolayer ZrS₃ on Mo(100)", "family": "contacts to monolayer semiconductors", "design": {"channel": "ZrS3", "contact": "Mo", "face": "(100)"}, "system": "monolayer ZrS₃ on Mo(100)", "channel": "ZrS₃", "contact": "Mo", "contact_structure": "bcc", "contact_face": "(100)", "method": "One unstrained sheet on a slab of the contact, relaxed in r²SCAN+rVV10 by our DFT code, with 0.1 eV of Gaussian smearing, from a structure that the learned potential PET-MAD had chosen and relaxed. The free sheet's HSE06 band edges, with spin–orbit shifts from r²SCAN in VASP, are placed by the electrostatic potential at the sheet's innermost atoms. The values are the cells' weighted mean.", "check_against_measurements": {"summary": "Against published spectra of 18 monolayers on clean conductors (such as those of Bruix et al.), hole barriers were 0.20 eV off (root mean square, and 0.64 at worst), and the change from one channel to another 0.13 eV off, while three monolayer transistors' electron barriers (Xing et al. and Liu et al.) were 0.16 to 0.63 eV under the calculated ones. The change from one contact to another is much less sure: in those spectra it was 0.23 eV off, no better than predicting no change (0.20), and in devices, mostly of thicker flakes that were calculated as one sheet, it was 0.34 eV off against 0.42, a gain that rests on one laboratory's series, with only 5 of 14 large calculated changes measured at half their size or more. One more measured contact gave no result, as its relaxation didn't settle. A later comparison, with one spectrum each of MoSSe, WSSe, PtTe₂, phosphorene, arsenene and PbI₂ (such as that of Sakano et al.), was worse: their hole barriers were 0.38 eV off (0.73 for phosphorene), and a change of channel 0.41 eV, against 0.73 for predicting none. Beyond those, only the dichalcogenides of Mo and W, PtSe₂, InSe and GaSe were compared. The other properties, the metallic compounds and most of the other contacts weren't.", "properties": {"electron barrier": {"bar": "missed, with an error of 0.23 eV in a change of contact in spectra, against 0.20 for predicting no change, though it met the bar in devices and, over all the spectra, for a change of channel", "least_change_taken_as_resolved": "0.45 eV"}, "hole barrier": {"bar": "missed, with an error of 0.23 eV in a change of contact in spectra, against 0.20 for predicting no change, though it met the bar in devices and, over all the spectra, for a change of channel", "least_change_taken_as_resolved": "0.45 eV"}}, "failed": {"a barrier's change between two contacts, against spectra": "an error in a change of 0.23 eV, against a bar of 0.40 and 0.20 for predicting no change, though it beat that against devices"}}, "limits": "This is an ideal, clean and static contact to an undoped sheet, unlike a metal that is evaporated straight onto one. The free sheet's edges are moved rigidly, which leaves out the contact's screening of the gap and the mixing of their states. Barriers read from transistors can be far lower. Only pure Fe, Co and Ni have spin, and no charge density wave is looked for, though a contact's free top layer can relax into one. The sheet can shift one thin slab's work function by up to about 0.3 eV.", "caution": "Some of these results are doubtful; see the notes after them.", "definitions": "The electron barrier is the sheet's conduction edge less the Fermi level, and the hole barrier the Fermi level less its valence edge. The spacing is between the two facing planes of atoms. The work of separation parts the two without letting either relax.", "free_sheet": {"structure": "ZrSe₃ type", "lattice_A": [3.635, 5.155], "ionisation_energy_eV": 6.634, "electron_affinity_eV": 4.61}, "values": {"electron_barrier_eV": 0.115, "hole_barrier_eV": 1.908, "work_function_of_slab_underside_eV": 3.918, "vacuum_level_change_on_adding_sheet_eV": 0.847, "rigid_work_of_separation_J_per_m2": 5.765, "spacing_between_outer_planes_A": 1.706}, "cells": [{"contact_thickness": "6 planes", "contact_strains": [0.0371, -0.025], "area_A2": 149.89, "weight": 0.5, "values": {"electron_barrier_eV": 0.138, "hole_barrier_eV": 1.885, "work_function_of_slab_underside_eV": 3.898, "vacuum_level_change_on_adding_sheet_eV": 0.888, "rigid_work_of_separation_J_per_m2": 5.69, "spacing_between_outer_planes_A": 1.719}, "largest_force_eV_per_A": 0.095, "structure_from_learned_potential": {"cell_A": [[0.0, 10.31, 0.0], [-14.539, -5.155, 0.0], [0.0, 0.0, 29.625]], "symbols": ["Zr", "Zr", "S", "S", "S", "S", "S", "S", "Zr", "Zr", "S", "S", "S", "S", "S", "S", "Zr", "Zr", "S", "S", "S", "S", "S", "S", "Zr", "Zr", "S", "S", "S", "S", "S", "S", "Zr", "Zr", "S", "S", "S", "S", "S", "S", "Zr", "Zr", "S", "S", "S", "S", "S", "S", "Zr", "Zr", "S", "S", "S", "S", "S", "S", "Zr", "Zr", "S", "S", "S", "S", "S", "S", "Mo", "Mo", "Mo", "Mo", "Mo", "Mo", "Mo", "Mo", "Mo", "Mo", "Mo", "Mo", "Mo", "Mo", "Mo", "Mo", "Mo", "Mo", "Mo", "Mo", "Mo", "Mo", "Mo", "Mo", "Mo", "Mo", "Mo", "Mo", "Mo", "Mo", "Mo", "Mo", "Mo", "Mo", "Mo", "Mo", "Mo", "Mo", "Mo", "Mo", "Mo", "Mo", "Mo", "Mo", "Mo", "Mo", "Mo", "Mo", "Mo", "Mo", "Mo", "Mo", "Mo", "Mo", "Mo", "Mo", "Mo", "Mo", "Mo", "Mo", "Mo", "Mo", "Mo", "Mo", "Mo", "Mo", "Mo", "Mo", "Mo", "Mo", "Mo", "Mo", "Mo", "Mo", "Mo", "Mo", "Mo", "Mo", "Mo", "Mo", "Mo", "Mo", "Mo", "Mo", "Mo", "Mo", "Mo", "Mo", "Mo", "Mo"], "positions_A": [[-23.836, 5.706, 20.984], [-22.105, 8.093, 18.048], [-24.251, 6.778, 16.527], [-22.006, 6.762, 22.494], [-23.808, 9.461, 16.662], [-22.01, 9.832, 22.447], [-23.777, 8.268, 20.008], [-22.084, 10.832, 18.996], [-23.848, 10.853, 20.928], [-21.969, 13.307, 18.102], [-24.898, 11.794, 16.445], [-22.014, 11.897, 22.433], [-23.713, 14.27, 16.582], [-21.98, 14.987, 22.494], [-23.77, 13.419, 20.016], [-22.068, 15.967, 19.039], [-20.206, 5.743, 20.896], [-18.324, 8.395, 18.175], [-20.046, 7.165, 16.575], [-18.418, 6.774, 22.501], [-20.384, 9.414, 16.67], [-18.463, 9.82, 22.47], [-20.243, 8.294, 19.918], [-18.315, 10.958, 18.952], [-20.224, 10.867, 20.837], [-18.307, 13.659, 18.073], [-21.576, 11.695, 15.892], [-18.48, 11.902, 22.497], [-20.336, 14.684, 16.704], [-18.42, 15.019, 22.49], [-20.144, 13.456, 19.908], [-18.339, 16.094, 19.067], [-16.56, 5.742, 20.983], [-14.666, 8.286, 18.199], [-16.508, 7.13, 16.878], [-14.774, 6.736, 22.59], [-17.381, 9.456, 15.759], [-14.794, 9.846, 22.625], [-16.541, 8.344, 20.03], [-14.762, 10.842, 19.203], [-16.586, 10.874, 21.016], [-14.761, 13.431, 18.34], [-18.33, 12.435, 15.791], [-14.779, 11.907, 22.576], [-16.206, 14.67, 16.646], [-14.799, 14.974, 22.584], [-16.599, 13.47, 20.042], [-14.662, 16.03, 19.128], [-12.936, 5.682, 21.071], [-11.091, 8.222, 18.282], [-13.61, 7.076, 15.815], [-11.074, 6.712, 22.569], [-12.806, 9.635, 16.965], [-11.08, 9.8, 22.577], [-12.935, 8.245, 20.111], [-11.117, 10.852, 19.166], [-12.936, 10.834, 21.057], [-11.024, 13.345, 18.207], [-14.98, 11.834, 16.418], [-11.102, 11.872, 22.591], [-12.612, 14.191, 16.133], [-11.077, 14.946, 22.567], [-12.866, 13.4, 20.047], [-11.215, 15.966, 19.113], [-1.886, 6.2, 14.615], [-1.03, 2.936, 14.825], [0.053, -0.097, 14.736], [-4.836, 5.151, 14.612], [-3.758, 2.149, 14.765], [-2.86, -1.091, 14.628], [-7.705, 4.301, 14.772], [-6.676, 1.082, 14.676], [-5.802, -2.084, 14.653], [-10.526, 3.187, 14.811], [-9.676, 0.131, 14.666], [-8.874, -2.859, 14.72], [-13.54, 2.123, 14.646], [-12.664, -1.131, 14.636], [-11.707, -4.266, 14.643], [-14.492, -0.074, 13.155], [-13.596, -3.152, 13.11], [-12.583, 4.088, 13.131], [-2.92, 4.121, 13.111], [-1.954, 1.016, 13.186], [-0.952, 8.24, 13.131], [-5.818, 3.106, 13.188], [-4.838, 0.064, 13.179], [-3.89, 7.242, 13.1], [-8.667, 2.096, 13.188], [-7.768, -0.957, 13.16], [-6.846, 6.238, 13.15], [-11.627, 1.031, 13.173], [-10.739, -2.015, 13.127], [-9.685, 5.165, 13.165], [-12.6, -1.031, 11.545], [-11.631, 6.186, 11.545], [-10.662, 3.093, 11.545], [-0.969, 3.093, 11.545], [-14.539, 5.155, 11.545], [-13.569, 2.062, 11.545], [-3.877, 2.062, 11.545], [-2.908, 9.279, 11.545], [-1.938, 6.186, 11.545], [-6.785, 1.031, 11.545], [-5.815, 8.248, 11.545], [-4.846, 5.155, 11.545], [-9.692, 0.0, 11.545], [-8.723, 7.217, 11.545], [-7.754, 4.124, 11.545], [-10.662, -2.062, 10.025], [-9.692, 5.155, 10.025], [-8.723, 2.062, 10.025], [-13.569, -3.093, 10.025], [-12.6, 4.124, 10.025], [-11.631, 1.031, 10.025], [-1.938, 1.031, 10.025], [-0.969, 8.248, 10.025], [-14.539, 0.0, 10.025], [-4.846, 0.0, 10.025], [-3.877, 7.217, 10.025], [-2.908, 4.124, 10.025], [-7.754, -1.031, 10.025], [-6.785, 6.186, 10.025], [-5.815, 3.093, 10.025], [-8.723, -3.093, 8.349], [-7.754, 4.124, 8.349], [-6.785, 1.031, 8.349], [-11.631, -4.124, 8.349], [-10.662, 3.093, 8.349], [-9.692, 0.0, 8.349], [0.0, 0.0, 8.349], [-13.569, 2.062, 8.349], [-12.6, -1.031, 8.349], [-2.908, -1.031, 8.349], [-1.938, 6.186, 8.349], [-0.969, 3.093, 8.349], [-5.815, -2.062, 8.349], [-4.846, 5.155, 8.349], [-3.877, 2.062, 8.349], [-6.785, 6.186, 7.0], [-5.815, 3.093, 7.0], [-4.846, 0.0, 7.0], [-9.692, 5.155, 7.0], [-8.723, 2.062, 7.0], [-7.754, -1.031, 7.0], [-12.6, 4.124, 7.0], [-11.631, 1.031, 7.0], [-10.662, -2.062, 7.0], [-0.969, 8.248, 7.0], [-14.539, 0.0, 7.0], [-13.569, -3.093, 7.0], [-3.877, 7.217, 7.0], [-2.908, 4.124, 7.0], [-1.938, 1.031, 7.0]]}, "structure_after_dft": {"cell_A": [[0.0, 10.31, 0.0], [-14.539, -5.155, 0.0], [0.0, 0.0, 29.625]], "symbols": ["Zr", "Zr", "S", "S", "S", "S", "S", "S", "Zr", "Zr", "S", "S", "S", "S", "S", "S", "Zr", "Zr", "S", "S", "S", "S", "S", "S", "Zr", "Zr", "S", "S", "S", "S", "S", "S", "Zr", "Zr", "S", "S", "S", "S", "S", "S", "Zr", "Zr", "S", "S", "S", "S", "S", "S", "Zr", "Zr", "S", "S", "S", "S", "S", "S", "Zr", "Zr", "S", "S", "S", "S", "S", "S", "Mo", "Mo", "Mo", "Mo", "Mo", "Mo", "Mo", "Mo", "Mo", "Mo", "Mo", "Mo", "Mo", "Mo", "Mo", "Mo", "Mo", "Mo", "Mo", "Mo", "Mo", "Mo", "Mo", "Mo", "Mo", "Mo", "Mo", "Mo", "Mo", "Mo", "Mo", "Mo", "Mo", "Mo", "Mo", "Mo", "Mo", "Mo", "Mo", "Mo", "Mo", "Mo", "Mo", "Mo", "Mo", "Mo", "Mo", "Mo", "Mo", "Mo", "Mo", "Mo", "Mo", "Mo", "Mo", "Mo", "Mo", "Mo", "Mo", "Mo", "Mo", "Mo", "Mo", "Mo", "Mo", "Mo", "Mo", "Mo", "Mo", "Mo", "Mo", "Mo", "Mo", "Mo", "Mo", "Mo", "Mo", "Mo", "Mo", "Mo", "Mo", "Mo", "Mo", "Mo", "Mo", "Mo", "Mo", "Mo", "Mo", "Mo"], "positions_A": [[-23.429, 5.874, 21.044], [-21.671, 8.187, 17.887], [-23.538, 6.868, 16.125], [-21.575, 6.893, 22.572], [-23.558, 9.539, 16.7], [-21.577, 9.93, 22.47], [-23.384, 8.372, 19.948], [-21.741, 11.041, 19.098], [-23.462, 10.972, 21.01], [-21.68, 13.54, 18.519], [-24.943, 11.924, 16.402], [-21.58, 11.997, 22.528], [-23.335, 14.193, 16.695], [-21.574, 15.128, 22.557], [-23.532, 13.581, 20.264], [-21.669, 16.094, 19.13], [-19.787, 5.863, 20.957], [-18.149, 8.418, 18.103], [-19.822, 6.829, 16.604], [-17.926, 6.907, 22.447], [-19.936, 9.836, 17.045], [-18.002, 9.954, 22.445], [-19.915, 8.402, 19.961], [-17.894, 11.042, 18.986], [-19.801, 11.001, 20.873], [-17.925, 13.624, 18.116], [-21.485, 11.518, 15.537], [-17.999, 12.026, 22.468], [-20.044, 14.286, 16.877], [-17.93, 15.146, 22.467], [-19.683, 13.574, 20.099], [-18.02, 16.15, 19.056], [-16.134, 5.864, 20.845], [-14.267, 8.447, 18.237], [-16.109, 7.421, 17.008], [-14.371, 6.84, 22.506], [-17.448, 9.304, 15.579], [-14.351, 9.972, 22.545], [-16.203, 8.474, 20.0], [-14.284, 10.987, 19.151], [-16.14, 11.011, 20.94], [-14.318, 13.533, 17.974], [-18.204, 12.409, 15.8], [-14.343, 12.044, 22.541], [-16.099, 14.818, 16.612], [-14.405, 15.076, 22.467], [-16.081, 13.579, 19.939], [-14.217, 16.162, 19.02], [-12.526, 5.783, 20.996], [-10.708, 8.304, 18.332], [-13.567, 7.12, 15.707], [-10.728, 6.805, 22.597], [-12.374, 9.627, 16.935], [-10.709, 10.02, 22.62], [-12.535, 8.377, 20.164], [-10.647, 10.947, 19.12], [-12.512, 10.998, 20.995], [-10.639, 13.361, 18.128], [-15.041, 11.648, 16.462], [-10.718, 12.094, 22.55], [-12.511, 14.173, 16.133], [-10.725, 15.04, 22.581], [-12.516, 13.524, 19.927], [-10.744, 16.06, 19.154], [-1.92, 6.164, 14.574], [-1.037, 2.909, 14.724], [0.055, -0.124, 14.74], [-4.871, 5.274, 14.736], [-3.99, 2.115, 14.622], [-2.836, -1.1, 14.608], [-7.753, 4.263, 14.63], [-6.852, 1.296, 14.737], [-5.711, -2.066, 14.609], [-10.5, 3.27, 14.876], [-9.62, -0.024, 14.645], [-8.856, -2.851, 14.692], [-13.568, 2.082, 14.698], [-12.631, -1.134, 14.562], [-11.654, -4.248, 14.6], [-14.496, -0.083, 13.132], [-13.577, -3.154, 13.113], [-12.594, 4.07, 13.149], [-2.932, 4.115, 13.076], [-1.945, 1.052, 13.171], [-0.945, 8.233, 13.13], [-5.841, 3.101, 13.161], [-4.827, 0.015, 13.169], [-3.873, 7.243, 13.085], [-8.728, 2.094, 13.176], [-7.742, -0.926, 13.16], [-6.821, 6.242, 13.082], [-11.618, 1.012, 13.206], [-10.704, -2.056, 13.106], [-9.679, 5.138, 13.123], [-12.6, -1.031, 11.537], [-11.631, 6.186, 11.537], [-10.662, 3.093, 11.537], [-0.969, 3.093, 11.537], [-14.539, 5.155, 11.537], [-13.569, 2.062, 11.537], [-3.877, 2.062, 11.537], [-2.908, 9.279, 11.537], [-1.938, 6.186, 11.537], [-6.785, 1.031, 11.537], [-5.815, 8.248, 11.537], [-4.846, 5.155, 11.537], [-9.692, 0.0, 11.537], [-8.723, 7.217, 11.537], [-7.754, 4.124, 11.537], [-10.662, -2.062, 10.033], [-9.692, 5.155, 10.033], [-8.723, 2.062, 10.033], [-13.569, -3.093, 10.033], [-12.6, 4.124, 10.033], [-11.631, 1.031, 10.033], [-1.938, 1.031, 10.033], [-0.969, 8.248, 10.033], [-14.539, 0.0, 10.033], [-4.846, 0.0, 10.033], [-3.877, 7.217, 10.033], [-2.908, 4.124, 10.033], [-7.754, -1.031, 10.033], [-6.785, 6.186, 10.033], [-5.815, 3.093, 10.033], [-8.723, -3.093, 8.388], [-7.754, 4.124, 8.388], [-6.785, 1.031, 8.388], [-11.631, -4.124, 8.388], [-10.662, 3.093, 8.388], [-9.692, 0.0, 8.388], [0.0, 0.0, 8.388], [-13.569, 2.062, 8.388], [-12.6, -1.031, 8.388], [-2.908, -1.031, 8.388], [-1.938, 6.186, 8.388], [-0.969, 3.093, 8.388], [-5.815, -2.062, 8.388], [-4.846, 5.155, 8.388], [-3.877, 2.062, 8.388], [-6.785, 6.186, 7.033], [-5.815, 3.093, 7.033], [-4.846, 0.0, 7.033], [-9.692, 5.155, 7.033], [-8.723, 2.062, 7.033], [-7.754, -1.031, 7.033], [-12.6, 4.124, 7.033], [-11.631, 1.031, 7.033], [-10.662, -2.062, 7.033], [-0.969, 8.248, 7.033], [-14.539, 0.0, 7.033], [-13.569, -3.093, 7.033], [-3.877, 7.217, 7.033], [-2.908, 4.124, 7.033], [-1.938, 1.031, 7.033]]}}, {"contact_thickness": "7 planes", "contact_strains": [0.0371, -0.025], "area_A2": 149.89, "weight": 0.5, "values": {"electron_barrier_eV": 0.093, "hole_barrier_eV": 1.931, "work_function_of_slab_underside_eV": 3.938, "vacuum_level_change_on_adding_sheet_eV": 0.805, "rigid_work_of_separation_J_per_m2": 5.841, "spacing_between_outer_planes_A": 1.694}, "largest_force_eV_per_A": 0.025, "structure_from_learned_potential": {"cell_A": [[0.0, 10.31, 0.0], [-14.539, -5.155, 0.0], [0.0, 0.0, 31.167]], "symbols": ["Zr", "Zr", "S", "S", "S", "S", "S", "S", "Zr", "Zr", "S", "S", "S", "S", "S", "S", "Zr", "Zr", "S", "S", "S", "S", "S", "S", "Zr", "Zr", "S", "S", "S", "S", "S", "S", "Zr", "Zr", "S", "S", "S", "S", "S", "S", "Zr", "Zr", "S", "S", "S", "S", "S", "S", "Zr", "Zr", "S", "S", "S", "S", "S", "S", "Zr", "Zr", "S", "S", "S", "S", "S", "S", "Mo", "Mo", "Mo", "Mo", "Mo", "Mo", "Mo", "Mo", "Mo", "Mo", "Mo", "Mo", "Mo", "Mo", "Mo", "Mo", "Mo", "Mo", "Mo", "Mo", "Mo", "Mo", "Mo", "Mo", "Mo", "Mo", "Mo", "Mo", "Mo", "Mo", "Mo", "Mo", "Mo", "Mo", "Mo", "Mo", "Mo", "Mo", "Mo", "Mo", "Mo", "Mo", "Mo", "Mo", "Mo", "Mo", "Mo", "Mo", "Mo", "Mo", "Mo", "Mo", "Mo", "Mo", "Mo", "Mo", "Mo", "Mo", "Mo", "Mo", "Mo", "Mo", "Mo", "Mo", "Mo", "Mo", "Mo", "Mo", "Mo", "Mo", "Mo", "Mo", "Mo", "Mo", "Mo", "Mo", "Mo", "Mo", "Mo", "Mo", "Mo", "Mo", "Mo", "Mo", "Mo", "Mo", "Mo", "Mo", "Mo", "Mo", "Mo", "Mo", "Mo", "Mo", "Mo", "Mo", "Mo", "Mo", "Mo", "Mo", "Mo", "Mo", "Mo", "Mo", "Mo"], "positions_A": [[-23.965, 5.667, 22.469], [-22.21, 8.103, 19.629], [-24.263, 6.758, 18.086], [-22.176, 6.725, 24.01], [-23.874, 9.442, 18.201], [-22.144, 9.803, 23.973], [-23.95, 8.239, 21.522], [-22.184, 10.8, 20.543], [-23.979, 10.824, 22.435], [-22.097, 13.311, 19.661], [-24.925, 11.752, 18.002], [-22.152, 11.876, 23.947], [-23.882, 14.226, 18.129], [-22.134, 14.963, 24.016], [-23.934, 13.392, 21.51], [-22.165, 15.966, 20.564], [-20.345, 5.715, 22.46], [-18.425, 8.372, 19.75], [-20.095, 7.199, 18.11], [-18.581, 6.736, 24.102], [-20.46, 9.387, 18.189], [-18.594, 9.781, 24.031], [-20.347, 8.268, 21.488], [-18.444, 10.917, 20.517], [-20.335, 10.835, 22.397], [-18.451, 13.644, 19.602], [-21.626, 11.72, 17.532], [-18.609, 11.858, 24.078], [-20.466, 14.698, 18.223], [-18.572, 14.977, 24.069], [-20.265, 13.427, 21.451], [-18.465, 16.062, 20.643], [-16.707, 5.71, 22.596], [-14.823, 8.197, 19.811], [-16.658, 6.99, 18.478], [-14.874, 6.698, 24.167], [-17.347, 9.435, 17.468], [-14.894, 9.808, 24.162], [-16.681, 8.29, 21.66], [-14.943, 10.794, 20.758], [-16.725, 10.84, 22.597], [-14.933, 13.405, 19.968], [-18.348, 12.38, 17.39], [-14.876, 11.886, 24.116], [-16.248, 14.652, 18.18], [-14.905, 14.933, 24.146], [-16.791, 13.442, 21.61], [-14.819, 15.972, 20.727], [-13.046, 5.644, 22.613], [-11.245, 8.189, 19.79], [-13.69, 6.952, 17.479], [-11.18, 6.69, 24.086], [-13.03, 9.584, 18.555], [-11.205, 9.772, 24.074], [-13.044, 8.201, 21.679], [-11.266, 10.815, 20.657], [-13.062, 10.804, 22.567], [-11.138, 13.296, 19.68], [-14.884, 11.866, 18.008], [-11.215, 11.846, 24.071], [-12.58, 14.241, 17.561], [-11.18, 14.922, 24.099], [-12.966, 13.364, 21.552], [-11.364, 15.936, 20.617], [-1.861, 6.16, 16.255], [-1.067, 2.881, 16.49], [-0.056, -0.139, 16.36], [-4.768, 5.1, 16.209], [-3.765, 2.168, 16.419], [-2.905, -1.155, 16.202], [-7.728, 4.324, 16.381], [-6.662, 1.0, 16.239], [-5.819, -2.14, 16.229], [-10.555, 3.158, 16.383], [-9.677, 0.106, 16.221], [-8.919, -2.927, 16.29], [-13.552, 2.112, 16.196], [-12.704, -1.138, 16.235], [-11.808, -4.335, 16.289], [-14.516, -0.1, 14.736], [-13.62, -3.144, 14.755], [-12.621, 4.088, 14.682], [-2.914, 4.104, 14.703], [-1.962, 1.011, 14.764], [-0.99, 8.211, 14.679], [-5.818, 3.1, 14.743], [-4.837, 0.043, 14.723], [-3.887, 7.196, 14.675], [-8.665, 2.068, 14.747], [-7.775, -0.995, 14.715], [-6.841, 6.207, 14.71], [-11.63, 1.012, 14.738], [-10.769, -2.042, 14.695], [-9.715, 5.147, 14.726], [-12.6, -1.031, 13.154], [-11.631, 6.186, 13.154], [-10.662, 3.093, 13.154], [-0.969, 3.093, 13.154], [-14.539, 5.155, 13.154], [-13.569, 2.062, 13.154], [-3.877, 2.062, 13.154], [-2.908, 9.279, 13.154], [-1.938, 6.186, 13.154], [-6.785, 1.031, 13.154], [-5.815, 8.248, 13.154], [-4.846, 5.155, 13.154], [-9.692, 0.0, 13.154], [-8.723, 7.217, 13.154], [-7.754, 4.124, 13.154], [-10.662, -2.062, 11.564], [-9.692, 5.155, 11.564], [-8.723, 2.062, 11.564], [-13.569, -3.093, 11.564], [-12.6, 4.124, 11.564], [-11.631, 1.031, 11.564], [-1.938, 1.031, 11.564], [-0.969, 8.248, 11.564], [-14.539, 0.0, 11.564], [-4.846, 0.0, 11.564], [-3.877, 7.217, 11.564], [-2.908, 4.124, 11.564], [-7.754, -1.031, 11.564], [-6.785, 6.186, 11.564], [-5.815, 3.093, 11.564], [-8.723, -3.093, 10.019], [-7.754, 4.124, 10.019], [-6.785, 1.031, 10.019], [-11.631, -4.124, 10.019], [-10.662, 3.093, 10.019], [-9.692, 0.0, 10.019], [0.0, 0.0, 10.019], [-13.569, 2.062, 10.019], [-12.6, -1.031, 10.019], [-2.908, -1.031, 10.019], [-1.938, 6.186, 10.019], [-0.969, 3.093, 10.019], [-5.815, -2.062, 10.019], [-4.846, 5.155, 10.019], [-3.877, 2.062, 10.019], [-6.785, 6.186, 8.353], [-5.815, 3.093, 8.353], [-4.846, 0.0, 8.353], [-9.692, 5.155, 8.353], [-8.723, 2.062, 8.353], [-7.754, -1.031, 8.353], [-12.6, 4.124, 8.353], [-11.631, 1.031, 8.353], [-10.662, -2.062, 8.353], [-0.969, 8.248, 8.353], [-14.539, 0.0, 8.353], [-13.569, -3.093, 8.353], [-3.877, 7.217, 8.353], [-2.908, 4.124, 8.353], [-1.938, 1.031, 8.353], [-4.846, 5.155, 7.0], [-3.877, 2.062, 7.0], [-2.908, -1.031, 7.0], [-7.754, 4.124, 7.0], [-6.785, 1.031, 7.0], [-5.815, -2.062, 7.0], [-10.662, 3.093, 7.0], [-9.692, 0.0, 7.0], [-8.723, -3.093, 7.0], [-13.569, 2.062, 7.0], [-12.6, -1.031, 7.0], [-11.631, -4.124, 7.0], [-1.938, 6.186, 7.0], [-0.969, 3.093, 7.0], [-14.539, -5.155, 7.0]]}, "structure_after_dft": {"cell_A": [[0.0, 10.31, 0.0], [-14.539, -5.155, 0.0], [0.0, 0.0, 31.167]], "symbols": ["Zr", "Zr", "S", "S", "S", "S", "S", "S", "Zr", "Zr", "S", "S", "S", "S", "S", "S", "Zr", "Zr", "S", "S", "S", "S", "S", "S", "Zr", "Zr", "S", "S", "S", "S", "S", "S", "Zr", "Zr", "S", "S", "S", "S", "S", "S", "Zr", "Zr", "S", "S", "S", "S", "S", "S", "Zr", "Zr", "S", "S", "S", "S", "S", "S", "Zr", "Zr", "S", "S", "S", "S", "S", "S", "Mo", "Mo", "Mo", "Mo", "Mo", "Mo", "Mo", "Mo", "Mo", "Mo", "Mo", "Mo", "Mo", "Mo", "Mo", "Mo", "Mo", "Mo", "Mo", "Mo", "Mo", "Mo", "Mo", "Mo", "Mo", "Mo", "Mo", "Mo", "Mo", "Mo", "Mo", "Mo", "Mo", "Mo", "Mo", "Mo", "Mo", "Mo", "Mo", "Mo", "Mo", "Mo", "Mo", "Mo", "Mo", "Mo", "Mo", "Mo", "Mo", "Mo", "Mo", "Mo", "Mo", "Mo", "Mo", "Mo", "Mo", "Mo", "Mo", "Mo", "Mo", "Mo", "Mo", "Mo", "Mo", "Mo", "Mo", "Mo", "Mo", "Mo", "Mo", "Mo", "Mo", "Mo", "Mo", "Mo", "Mo", "Mo", "Mo", "Mo", "Mo", "Mo", "Mo", "Mo", "Mo", "Mo", "Mo", "Mo", "Mo", "Mo", "Mo", "Mo", "Mo", "Mo", "Mo", "Mo", "Mo", "Mo", "Mo", "Mo", "Mo", "Mo", "Mo", "Mo", "Mo"], "positions_A": [[-23.44, 5.888, 22.627], [-21.682, 8.177, 19.474], [-23.563, 6.874, 17.736], [-21.58, 6.904, 24.153], [-23.533, 9.559, 18.31], [-21.582, 9.941, 24.048], [-23.387, 8.385, 21.536], [-21.739, 11.057, 20.677], [-23.465, 10.983, 22.59], [-21.681, 13.549, 20.126], [-24.965, 11.93, 17.993], [-21.584, 12.009, 24.111], [-23.324, 14.221, 18.306], [-21.578, 15.14, 24.134], [-23.552, 13.592, 21.85], [-21.673, 16.105, 20.718], [-19.79, 5.878, 22.535], [-18.155, 8.421, 19.664], [-19.821, 6.836, 18.163], [-17.928, 6.918, 24.026], [-19.962, 9.833, 18.598], [-18.012, 9.969, 24.03], [-19.915, 8.415, 21.532], [-17.91, 11.05, 20.558], [-19.807, 11.014, 22.452], [-17.924, 13.634, 19.691], [-21.527, 11.512, 17.021], [-18.007, 12.042, 24.046], [-20.068, 14.276, 18.452], [-17.937, 15.156, 24.047], [-19.677, 13.589, 21.681], [-18.021, 16.161, 20.626], [-16.14, 5.87, 22.426], [-14.281, 8.462, 19.874], [-16.087, 7.447, 18.583], [-14.379, 6.846, 24.091], [-17.467, 9.295, 17.142], [-14.368, 9.98, 24.128], [-16.228, 8.483, 21.592], [-14.295, 10.998, 20.736], [-16.154, 11.023, 22.519], [-14.317, 13.564, 19.542], [-18.204, 12.424, 17.376], [-14.36, 12.052, 24.129], [-16.102, 14.833, 18.18], [-14.413, 15.082, 24.051], [-16.084, 13.587, 21.514], [-14.219, 16.175, 20.603], [-12.529, 5.788, 22.586], [-10.726, 8.335, 19.912], [-13.569, 7.09, 17.197], [-10.729, 6.809, 24.187], [-12.423, 9.611, 18.516], [-10.717, 10.033, 24.207], [-12.528, 8.387, 21.768], [-10.666, 10.964, 20.705], [-12.525, 11.01, 22.586], [-10.657, 13.387, 19.722], [-15.046, 11.682, 18.026], [-10.728, 12.107, 24.137], [-12.481, 14.192, 17.722], [-10.723, 15.045, 24.162], [-12.533, 13.537, 21.518], [-10.75, 16.076, 20.739], [-1.922, 6.163, 16.154], [-1.043, 2.914, 16.299], [0.057, -0.198, 16.353], [-4.856, 5.28, 16.301], [-3.985, 2.09, 16.202], [-2.844, -1.092, 16.187], [-7.764, 4.183, 16.221], [-6.873, 1.36, 16.34], [-5.703, -2.074, 16.192], [-10.481, 3.247, 16.507], [-9.58, -0.033, 16.268], [-8.926, -2.783, 16.314], [-13.551, 2.112, 16.296], [-12.61, -1.126, 16.134], [-11.626, -4.337, 16.193], [-14.489, -0.087, 14.67], [-13.566, -3.152, 14.654], [-12.597, 4.07, 14.646], [-2.926, 4.127, 14.614], [-1.935, 1.067, 14.7], [-0.948, 8.235, 14.677], [-5.823, 3.109, 14.692], [-4.829, 0.008, 14.701], [-3.876, 7.24, 14.613], [-8.714, 2.105, 14.662], [-7.741, -0.921, 14.69], [-6.825, 6.232, 14.606], [-11.614, 1.028, 14.734], [-10.7, -2.054, 14.63], [-9.68, 5.129, 14.654], [-12.6, -1.031, 13.116], [-11.631, 6.186, 13.116], [-10.662, 3.093, 13.116], [-0.969, 3.093, 13.116], [-14.539, 5.155, 13.116], [-13.569, 2.062, 13.116], [-3.877, 2.062, 13.116], [-2.908, 9.279, 13.116], [-1.938, 6.186, 13.116], [-6.785, 1.031, 13.116], [-5.815, 8.248, 13.116], [-4.846, 5.155, 13.116], [-9.692, 0.0, 13.116], [-8.723, 7.217, 13.116], [-7.754, 4.124, 13.116], [-10.662, -2.062, 11.552], [-9.692, 5.155, 11.552], [-8.723, 2.062, 11.552], [-13.569, -3.093, 11.552], [-12.6, 4.124, 11.552], [-11.631, 1.031, 11.552], [-1.938, 1.031, 11.552], [-0.969, 8.248, 11.552], [-14.539, 0.0, 11.552], [-4.846, 0.0, 11.552], [-3.877, 7.217, 11.552], [-2.908, 4.124, 11.552], [-7.754, -1.031, 11.552], [-6.785, 6.186, 11.552], [-5.815, 3.093, 11.552], [-8.723, -3.093, 10.002], [-7.754, 4.124, 10.002], [-6.785, 1.031, 10.002], [-11.631, -4.124, 10.002], [-10.662, 3.093, 10.002], [-9.692, 0.0, 10.002], [0.0, 0.0, 10.002], [-13.569, 2.062, 10.002], [-12.6, -1.031, 10.002], [-2.908, -1.031, 10.002], [-1.938, 6.186, 10.002], [-0.969, 3.093, 10.002], [-5.815, -2.062, 10.002], [-4.846, 5.155, 10.002], [-3.877, 2.062, 10.002], [-6.785, 6.186, 8.383], [-5.815, 3.093, 8.383], [-4.846, 0.0, 8.383], [-9.692, 5.155, 8.383], [-8.723, 2.062, 8.383], [-7.754, -1.031, 8.383], [-12.6, 4.124, 8.383], [-11.631, 1.031, 8.383], [-10.662, -2.062, 8.383], [-0.969, 8.248, 8.383], [-14.539, 0.0, 8.383], [-13.569, -3.093, 8.383], [-3.877, 7.217, 8.383], [-2.908, 4.124, 8.383], [-1.938, 1.031, 8.383], [-4.846, 5.155, 7.023], [-3.877, 2.062, 7.023], [-2.908, -1.031, 7.023], [-7.754, 4.124, 7.023], [-6.785, 1.031, 7.023], [-5.815, -2.062, 7.023], [-10.662, 3.093, 7.023], [-9.692, 0.0, 7.023], [-8.723, -3.093, 7.023], [-13.569, 2.062, 7.023], [-12.6, -1.031, 7.023], [-11.631, -4.124, 7.023], [-1.938, 6.186, 7.023], [-0.969, 3.093, 7.023], [-14.539, -5.155, 7.023]]}}], "notes_on_the_results": {"notes": ["in the first cell, the atoms of the sheet's lowest plane lie from 0.87 to 2.37 Å over the contact's top plane, and the barriers are means over places that differ by up to 0.18 eV", "in the second cell, the atoms of the sheet's lowest plane lie from 0.76 to 2.33 Å over the contact's top plane, and the barriers are means over places that differ by up to 0.17 eV", "in the slab's own method the sheet's conduction edge lies at −0.10 eV from the Fermi level, so with 0.1 eV of smearing electrons enter that band and hold the Fermi level there; the electron barrier uses HSE06's edge with its spin–orbit shift, which lies at +0.21 eV from that one", "a bond in the sheet has changed by over 10%, so the barriers only say where the free sheet's edges would lie"]}, "run_times": ["starting structure from the learned potential PET-MAD, 2 runs (154 to 169 atoms): 206 to 235 s each on 16 vCPUs (AMD EPYC).", "r²SCAN+rVV10 relaxation in our DFT code, 3 runs (154 to 169 atoms): 2,482 to 5,537 s each on 60 vCPUs (AMD EPYC, Intel Xeon).", "r²SCAN+rVV10 single point in our DFT code, 2 runs (154 to 169 atoms): 245 to 324 s each on 60 vCPUs (AMD EPYC).", "r²SCAN+rVV10 single points on the whole and its two parts in our DFT code, 2 runs (154 to 169 atoms): 279 to 680 s each on 60 vCPUs (AMD EPYC)."]}